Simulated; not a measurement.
{"material": "amorphous SiO₂/largely crystalline HfO₂ with an oxide layer of 50% Sc and 50% W", "family": "dipole layers between amorphous silica and largely crystalline hafnia", "design": {"dopant": "W", "codopant": "Sc", "share": 50}, "added_cations_1e14_per_cm2": {"Sc": 3.63, "W": 3.63}, "method": "Learned potentials made this structure. NEP89 quenched the two films, and PET-MAD relaxed them, and then, with every mass set to 25 u, melted the middle of the stack at 5000 K, held it at 3200 K for 4.5 ps, cooled it to 1400 K in 9 ps and then to 100 K, and relaxed it. r²SCAN at 500 eV (PAW, Γ point, dipole correction) then relaxed it for up to 12 steps, towards 0.12 eV/Å. Atoms tagged 0 stayed where the potentials put them, and those tagged 2 moved as one body. The undoped stacks' and crystalline oxides' values were calculated beforehand in the DFT code, with the same PAW files. A threshold shift is the vacuum step of a blank, which is the same stack with a layer of HfO₂, less this stack's.", "check_against_measurements": "This method missed its check: for six elements, differences between mean shifts were 0.32 V off, where 0.25 was allowed and predicting no change gives 0.44. That supports a large change's direction, and not its size. The other quantities are unchecked. Measured with Sc alone, in other stacks: −0.05 V for a whole film of its oxide, with fixed charge taken out (Adachi et al., ECS Transactions 11(4), 157, 2007). No measured shift was compared for W.", "limits": "There is no silicon channel, gate metal or fixed charge, and the layer was put at the interface by hand. The potentials have no explicit long-range electrostatics. PET-MAD's energies favour large dipoles more than r²SCAN's do, so it probably exaggerates differences between layers. The slab's free faces can set its gap. The melt's height is fixed by an assumed volume for each oxide, which the added thickness mostly repeats.", "note": "This is one small glass. Its step scatters from glass to glass by 0.6 to 1.2 V, depending on the layer, so only the mean of many is a prediction. A state's shares are as the DFT code divides it among the atoms, and another division would give other shares.", "zero_of_the_shifts": "The blank only adds HfO₂ to HfO₂, which should shift nothing, yet its vacuum step lies 0.26 ± 0.05 V from that of the stack with no layer, for an unknown cause. So the zero of these shifts is unsure by about that much, and those from the blank were mostly more negative than the measured ones. This layer's mean shift is negative from the blank and positive from the stack with no layer, so the calculation doesn't show which way it moves a threshold.", "threshold_shift_of_all_cells_V": {"mean": -0.121, "standard_error": 0.074, "cells": 128, "mean_from_the_stack_with_no_layer": 0.144}, "r2SCAN": {"vacuum_step_hafnia_less_silica_eV": -1.417, "slab_gap_eV": 3.124, "highest_filled_state_shares": {"O": 0.95, "Si": 0.0, "Hf": 0.05, "W": 0.0, "Sc": 0.0}, "lowest_empty_state_shares": {"O": 0.39, "Si": 0.0, "Hf": 0.03, "W": 0.54, "Sc": 0.03}, "threshold_shift_V": -0.273, "largest_force_left_eV_per_angstrom": 0.118, "dopants": {"Sc": {"effective_coordination_number": 4.7, "oxygen_bond_angstrom": 2.073, "share_of_its_oxygens_on_Si": 0.24, "share_of_its_oxygens_on_Hf": 0.65}, "W": {"effective_coordination_number": 4.37, "oxygen_bond_angstrom": 1.824, "share_of_its_oxygens_on_Si": 0.17, "share_of_its_oxygens_on_Hf": 0.56}}, "Si_O_Si_bridges": 44, "oxygens_on_one_Si": 8, "O_O_bonds": 0}, "structure_from_the_learned_potentials": {"cell_angstrom": [10.5, 10.5, 30.0], "elements": "O O O O O O O O O Si O O Si Si O Si Si Si O O O O O O O Si O O O O O Si O O O O O O O O O O Si Si Si O Si O O O Si O O O Si Si O O Si Si Si O Si O Si Si O O Si O Si Si O Hf O O O O O O O Hf Hf O O O Hf Hf O Hf O O O Hf Hf O Hf O O O Hf O O O O O O Hf O O O O Hf O O Hf O Hf Hf O O O O Hf O Hf O O O O O Hf O Hf Hf O Hf Hf O Hf O Hf O O O O W O O O O O W O O O O O Sc O O O O O Sc Sc Sc W W O", "tags": "10010001001010111010110111011000110111100011001000000010111011111011000022212112122111212112221111111212121121222111112212211211122222122122212211111111111111111111111111", "positions_angstrom": [[4.808, 3.884, 10.768], [7.977, 2.748, 7.044], [0.426, 9.484, 7.626], [1.557, 10.114, 10.405], [2.584, 2.646, 5.916], [4.185, 0.449, 6.377], [9.515, 9.741, 5.439], [1.692, 5.99, 10.068], [2.039, 4.202, 7.942], [7.746, 1.691, 8.239], [0.908, 2.353, 12.958], [6.371, 1.012, 7.782], [2.429, 0.823, 9.673], [0.568, 9.525, 5.999], [5.848, 4.132, 13.209], [5.315, 5.114, 9.853], [2.06, 5.872, 11.656], [9.56, 9.828, 8.414], [6.455, 10.262, 10.474], [1.297, 8.131, 5.502], [8.734, 6.406, 10.108], [3.998, 0.512, 9.875], [8.597, 4.931, 5.802], [8.218, 7.999, 12.087], [7.513, 2.102, 9.796], [2.168, 2.775, 12.023], [0.085, 3.268, 6.414], [5.426, 7.912, 12.987], [4.415, 8.559, 10.629], [8.351, 9.051, 7.658], [9.152, 0.88, 8.244], [5.559, 10.349, 7.035], [3.612, 2.58, 12.728], [0.242, 7.926, 11.263], [2.138, 6.81, 7.678], [2.051, 2.116, 10.556], [9.267, 9.219, 9.885], [5.918, 1.834, 11.946], [1.938, 4.317, 11.854], [9.245, 4.48, 8.386], [2.243, 1.184, 8.068], [7.773, 6.522, 7.753], [9.162, 7.835, 10.803], [1.71, 7.669, 13.902], [9.147, 3.828, 6.878], [1.614, 5.299, 5.619], [5.051, 3.158, 12.209], [8.038, 7.598, 5.416], [1.598, 0.23, 5.666], [6.657, 4.666, 9.013], [1.607, 3.85, 6.424], [4.051, 5.562, 8.936], [10.165, 6.702, 6.782], [6.602, 9.758, 5.895], [7.055, 1.166, 11.047], [1.216, 6.734, 6.343], [0.576, 4.098, 15.115], [0.297, 7.901, 14.806], [5.046, 9.78, 9.816], [2.69, 1.112, 6.499], [4.837, 7.358, 11.62], [3.539, 6.448, 11.88], [9.085, 0.336, 13.307], [1.312, 6.385, 13.016], [0.926, 9.341, 11.709], [8.066, 5.465, 8.934], [5.833, 6.356, 10.778], [8.296, 0.97, 12.043], [8.619, 6.443, 6.38], [5.19, 9.317, 8.267], [2.451, 5.576, 8.69], [8.099, 9.102, 6.046], [5.559, 3.929, 22.766], [4.089, 7.429, 24.154], [2.794, 2.182, 24.529], [9.49, 5.705, 20.675], [5.236, 9.179, 24.579], [9.56, 4.102, 18.78], [1.703, 9.458, 20.858], [8.088, 3.93, 22.576], [6.949, 7.66, 18.595], [6.676, 5.679, 23.057], [1.425, 2.182, 23.054], [4.543, 0.31, 18.892], [1.638, 3.97, 18.985], [7.111, 1.897, 17.066], [1.426, 9.181, 23.051], [0.437, 5.681, 19.25], [10.487, 2.179, 24.58], [3.132, 0.554, 20.502], [5.311, 6.278, 16.73], [2.794, 9.184, 24.526], [2.792, 5.685, 24.528], [4.089, 0.429, 24.156], [8.315, 3.547, 17.171], [9.41, 2.21, 20.521], [3.001, 3.978, 20.478], [7.119, 0.209, 18.884], [1.977, 1.782, 16.108], [7.393, 6.634, 14.859], [4.138, 8.108, 16.43], [2.839, 7.431, 22.569], [9.434, 9.088, 20.811], [5.234, 5.678, 24.579], [1.741, 2.104, 20.919], [8.043, 5.682, 24.533], [6.9, 2.06, 20.824], [8.196, 4.012, 20.451], [0.309, 3.932, 22.767], [4.116, 5.61, 20.195], [0.31, 7.431, 22.766], [10.487, 9.181, 24.579], [9.34, 7.43, 24.159], [9.497, 1.492, 14.415], [9.696, 2.083, 17.229], [5.898, 2.006, 18.906], [9.672, 7.48, 18.824], [3.189, 7.314, 20.422], [4.088, 3.928, 24.157], [8.089, 0.431, 22.574], [9.743, 0.201, 18.856], [8.045, 2.182, 24.534], [8.091, 7.43, 22.575], [0.382, 9.082, 19.408], [1.665, 5.659, 20.969], [6.676, 2.181, 23.059], [6.923, 9.077, 20.913], [8.041, 5.643, 17.148], [7.013, 5.71, 20.928], [2.839, 0.431, 22.57], [5.561, 0.431, 22.767], [9.342, 0.429, 24.158], [0.31, 0.431, 22.763], [1.424, 5.682, 23.053], [5.631, 9.166, 19.333], [5.236, 2.18, 24.584], [6.677, 9.18, 23.056], [8.409, 0.422, 20.511], [5.563, 7.43, 22.766], [9.339, 3.93, 24.16], [8.045, 9.183, 24.532], [8.218, 7.336, 20.434], [2.836, 3.931, 22.572], [10.486, 5.681, 24.581], [4.351, 2.381, 17.412], [1.987, 0.777, 18.687], [3.106, 1.103, 17.186], [10.39, 10.211, 12.591], [8.182, 9.928, 14.269], [4.257, 2.398, 20.218], [0.776, 9.063, 17.247], [8.394, 3.764, 15.141], [6.936, 6.985, 16.756], [2.018, 8.889, 12.862], [6.978, 3.744, 18.812], [0.408, 6.142, 17.058], [4.15, 8.027, 18.428], [8.61, 8.355, 16.564], [7.181, 8.323, 13.705], [4.236, 9.113, 20.777], [9.267, 4.326, 12.84], [6.038, 8.616, 16.055], [1.653, 7.4, 19.174], [2.839, 7.53, 15.044], [7.528, 4.893, 13.775], [8.52, 0.505, 17.106], [0.302, 2.308, 19.058], [10.322, 7.739, 16.567], [10.115, 3.238, 14.013], [3.648, 10.086, 16.36]]}, "structure_after_r2SCAN": {"cell_angstrom": [10.5, 10.5, 30.0], "elements": "O O O O O O O O O Si O O Si Si O Si Si Si O O O O O O O Si O O O O O Si O O O O O O O O O O Si Si Si O Si O O O Si O O O Si Si O O Si Si Si O Si O Si Si O O Si O Si Si O Hf O O O O O O O Hf Hf O O O Hf Hf O Hf O O O Hf Hf O Hf O O O Hf O O O O O O Hf O O O O Hf O O Hf O Hf Hf O O O O Hf O Hf O O O O O Hf O Hf Hf O Hf Hf O Hf O Hf O O O O W O O O O O W O O O O O Sc O O O O O Sc Sc Sc W W O", "tags": "10010001001010111010110111011000110111100011001000000010111011111011000022212112122111212112221111111212121121222111112212211211122222122122212211111111111111111111111111", "positions_angstrom": [[4.824, 3.78, 10.704], [7.977, 2.748, 7.044], [0.426, 9.484, 7.626], [1.55, 10.125, 10.366], [2.584, 2.646, 5.916], [4.185, 0.449, 6.377], [9.515, 9.741, 5.439], [1.665, 5.889, 10.061], [2.039, 4.202, 7.942], [7.746, 1.691, 8.239], [0.98, 2.188, 12.772], [6.371, 1.012, 7.782], [2.459, 0.8, 9.643], [0.568, 9.525, 5.999], [5.906, 4.128, 13.088], [5.305, 5.067, 9.852], [2.083, 5.776, 11.618], [9.56, 9.828, 8.414], [6.476, 10.217, 10.446], [1.297, 8.131, 5.502], [8.694, 6.408, 10.124], [4.01, 0.453, 9.892], [8.597, 4.931, 5.802], [8.222, 8.054, 12.071], [7.529, 2.089, 9.8], [2.286, 2.684, 11.962], [0.085, 3.268, 6.414], [5.414, 7.877, 13.028], [4.475, 8.489, 10.624], [8.351, 9.051, 7.658], [9.152, 0.88, 8.244], [5.559, 10.349, 7.035], [3.708, 2.437, 12.687], [0.242, 7.907, 11.156], [2.138, 6.81, 7.678], [2.155, 2.139, 10.461], [9.235, 9.241, 9.88], [6.023, 1.783, 11.962], [2.119, 4.239, 11.907], [9.245, 4.48, 8.386], [2.243, 1.184, 8.068], [7.773, 6.522, 7.753], [9.149, 7.852, 10.777], [1.668, 7.555, 13.734], [9.147, 3.828, 6.878], [1.614, 5.299, 5.619], [5.112, 3.088, 12.159], [8.038, 7.598, 5.416], [1.598, 0.23, 5.666], [6.657, 4.666, 9.013], [1.607, 3.85, 6.424], [4.051, 5.562, 8.936], [10.165, 6.702, 6.782], [6.602, 9.758, 5.895], [7.102, 1.099, 11.017], [1.216, 6.734, 6.343], [0.677, 4.074, 14.793], [0.237, 7.825, 14.546], [5.06, 9.734, 9.818], [2.69, 1.112, 6.499], [4.842, 7.305, 11.654], [3.515, 6.438, 11.888], [9.156, 0.273, 13.256], [1.196, 6.294, 12.859], [0.958, 9.287, 11.64], [8.066, 5.465, 8.934], [5.826, 6.254, 10.857], [8.354, 0.82, 11.973], [8.619, 6.443, 6.38], [5.19, 9.317, 8.267], [2.451, 5.576, 8.69], [8.099, 9.102, 6.046], [5.758, 3.696, 22.339], [4.288, 7.197, 23.727], [2.992, 1.95, 24.102], [9.674, 5.482, 20.245], [5.434, 8.946, 24.152], [9.724, 3.879, 18.357], [1.902, 9.255, 20.429], [8.287, 3.698, 22.149], [7.057, 7.388, 18.285], [6.874, 5.446, 22.63], [1.623, 1.95, 22.627], [4.697, 0.09, 18.464], [1.805, 3.735, 18.554], [7.233, 1.707, 16.593], [1.625, 8.948, 22.624], [0.622, 5.431, 18.819], [10.686, 1.946, 24.153], [3.307, 0.351, 20.073], [5.438, 6.085, 16.317], [2.993, 8.951, 24.099], [2.991, 5.453, 24.101], [4.288, 0.197, 23.729], [8.451, 3.334, 16.77], [9.578, 1.991, 20.104], [3.173, 3.758, 20.041], [7.276, -0.022, 18.417], [2.164, 1.589, 15.646], [7.566, 6.537, 14.56], [4.25, 7.887, 16.04], [3.038, 7.198, 22.142], [9.615, 8.859, 20.429], [5.432, 5.446, 24.152], [1.932, 1.882, 20.505], [8.242, 5.45, 24.106], [7.066, 1.798, 20.392], [8.385, 3.786, 20.029], [0.507, 3.699, 22.34], [4.285, 5.39, 19.738], [0.509, 7.199, 22.339], [10.686, 8.948, 24.152], [9.538, 7.198, 23.732], [9.585, 1.492, 14.248], [9.803, 1.861, 16.836], [6.06, 1.774, 18.459], [9.818, 7.277, 18.419], [3.362, 7.089, 19.99], [4.286, 3.696, 23.73], [8.288, 0.198, 22.148], [9.92, -0.013, 18.468], [8.244, 1.95, 24.107], [8.289, 7.197, 22.148], [0.544, 8.882, 19.032], [1.852, 5.418, 20.544], [6.875, 1.949, 22.632], [7.109, 8.885, 20.487], [8.181, 5.445, 16.81], [7.2, 5.479, 20.512], [3.037, 0.199, 22.143], [5.76, 0.199, 22.34], [9.54, 0.197, 23.731], [0.509, 0.198, 22.336], [1.623, 5.45, 22.626], [5.788, 8.96, 18.921], [5.434, 1.947, 24.157], [6.876, 8.948, 22.629], [8.566, 0.193, 20.066], [5.762, 7.197, 22.339], [9.538, 3.698, 23.734], [8.243, 8.951, 24.105], [8.391, 7.109, 20.037], [3.035, 3.699, 22.146], [10.685, 5.449, 24.154], [4.521, 2.171, 16.983], [2.166, 0.607, 18.247], [3.268, 0.905, 16.741], [10.448, 10.097, 12.597], [8.276, 9.962, 14.348], [4.434, 2.187, 19.781], [0.913, 8.844, 16.909], [8.496, 3.737, 14.767], [7.066, 6.782, 16.454], [2.074, 8.78, 12.734], [7.146, 3.506, 18.411], [0.532, 5.926, 16.684], [4.275, 7.83, 18.017], [8.667, 8.191, 16.324], [7.193, 8.348, 13.711], [4.431, 8.886, 20.373], [9.383, 4.247, 12.477], [6.182, 8.454, 15.772], [1.794, 7.176, 18.791], [2.774, 7.312, 14.866], [7.654, 4.89, 13.388], [8.601, 0.282, 16.565], [0.435, 2.062, 18.612], [10.378, 7.536, 16.324], [10.202, 3.203, 13.714], [3.81, 9.871, 15.933]]}, "run_times": ["melt and quench of 2 cells with the learned potential PET-MAD, 64 runs (170 atoms): 4,254 to 5,451 s each on 4 vCPUs (AMD EPYC).", "r²SCAN relaxation, 128 runs (170 atoms): 150 to 1,060 s each on 16 vCPUs (AMD EPYC, Intel Xeon).", "HSE06 single point, 4 runs (170 atoms): 448 to 1,343 s each on 16 vCPUs (AMD EPYC, Intel Xeon)."]}